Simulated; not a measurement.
{"formula": "SnGe3", "space_group": "P-4m2", "property": "relaxed structure and formation energy", "method": {"name": "r²SCAN", "program": "dft", "known_error": "On alloys and other crystals with few anions or none in our tests, it missed measured formation enthalpies by 0.05 eV per atom and volumes by 1.5% on average. Its competing phases and elements may have used one too. Put on one zero, their energies agreed within 0.13 meV per atom in nine of ten, but about one magnetic run in fifty ended in another state."}, "notes": ["A learned potential took the relaxation's first steps, and DFT finished it. No distortion of lower symmetry was looked for, except any that an order of spins or orbitals brings, so the crystal may be unstable against one.", "The values with spin–orbit coupling rest on a further run, with no atom moved. All the others leave it out.", "The hull is built from a list of measured and predicted phases of these elements, in the same method. Most of those were relaxed by a learned potential and then loosely by DFT, which in a few left the potential's cell as it was.", "A label such as Ge1 counts that element's sites, in the structure's order.", "r²SCAN puts grey tin, the reference for Sn, about 0.1 eV per atom too far below white tin, the metal (against the real difference in Mehl et al., arXiv:2010.07168). So a metal's formation energy can be about 0.1 eV too high for each Sn atom, as our fit to measured intermetallics also finds, with a wide scatter. That changes its energy above the hull only where elemental Sn is a competing phase."], "caution": "Some of these results are doubtful; see the notes after them.", "values": {"formation_energy_eV_per_atom": 0.048, "energy_above_hull_meV_per_atom": 48, "cohesive_energy_eV_per_atom": 3.68, "band_gap_eV": 0.0, "states_at_fermi_level_per_eV_per_atom": 0.02, "unenhanced_sommerfeld_coefficient_mJ_per_K2_per_mol_of_atoms": 0.06, "density_g_per_cm3": 5.42, "volume_Å3_per_atom": 25.78, "magnetic_order": "none", "formation_energy_with_spin_orbit_eV_per_atom": 0.048, "band_gap_with_spin_orbit_eV": 0.0, "states_at_fermi_level_with_spin_orbit_per_eV_per_atom": 0.03, "dimensions_of_bonding": 3, "is_polar": false, "nearest_neighbours_Å": {"Ge–Ge": 2.5, "Sn–Ge": 2.62}, "neighbours": {"Sn": "4 Ge at 2.62 Å [tetrahedron, angles 105 to 112°]", "Ge1": "4 Ge at 2.50 Å [tetrahedron]", "Ge2": "2 Ge at 2.50 Å and 2 Sn at 2.62 Å"}, "lowest_mixture_of_other_formulas": [{"formula": "Ge", "share_of_atoms": 0.75}, {"formula": "Sn", "share_of_atoms": 0.25}], "energy_above_that_mixture_meV_per_atom": 48}, "structure": {"cell": {"a": 4.17, "c": 5.929}, "sites": [["Sn", "1a", 0, 0, 0], ["Ge", "1c", 0.5, 0.5, 0.5], ["Ge", "2g", 0, 0.5, 0.2675]], "relaxed_in": "r²SCAN", "before_relaxation": {"source": "an ordered model of a disordered alloy, made by putting other elements into a structure from the Materials Project or the Crystallography Open Database and relaxing it with the learned potential PET-OMat", "space_group": "P-4m2", "cell": {"a": 4.245, "c": 5.999}, "sites": [["Sn", "1a", 0, 0, 0], ["Ge", "1c", 0.5, 0.5, 0.5], ["Ge", "2g", 0, 0.5, 0.2675]]}}, "notes_on_the_results": {"notes": ["The states at the Fermi level are averaged over about 0.1 eV. Its bands overlap so little that this average may be what gives it most of them, so they and the Sommerfeld coefficient are only rough.", "The formation energy is relative to grey Sn and diamond Ge.", "Another structure of this formula, one from the Materials Project in space group I4/mmm, lies 474 meV per atom above the crystal.", "No moments survive from a start with parallel spins.", "It has no gap, as the valence and conduction bands overlap, by at least 0.20 eV.", "With spin–orbit coupling it has no gap, as the valence and conduction bands overlap by at least 0.25 eV. Without it there is none, as they overlap by at least 0.20 eV. The two overlaps come from different k-points, so a change in them needn't all be the coupling's.", "Its bands, in r²SCAN, touch or overlap only slightly, and that functional can close a real gap."]}, "run_times": {"relaxation_and_ground_state": ["The learned potential PET-MAD, first guess at the structure, which DFT may not use (4 atoms): 11 s on 4 vCPUs (AMD EPYC).", "r²SCAN single point, 3 runs (4 atoms): from 3 s (294 k-points, light settings) to 9 s (96 k-points, spin-polarised) on 4 vCPUs (AMD EPYC), summing to 17 s.", "r²SCAN relaxation (4 atoms, 392 k-points, 5 steps): 14 s on 4 vCPUs (AMD EPYC).", "r²SCAN relaxation (4 atoms, 1,936 k-points, 5 steps): 14 s on 16 vCPUs (AMD EPYC).", "r²SCAN single point with band energies, 2 runs (4 atoms, 490 k-points): 8 s (bands at 207 k-points) and 10 s (bands at 14 k-points) on 4 vCPUs (AMD EPYC).", "r²SCAN single point with band energies (4 atoms, 490 k-points, bands at 603 k-points): 10 s on 16 vCPUs (AMD EPYC).", "r²SCAN single point with density of states (4 atoms, 1,372 k-points): 16 s on 4 vCPUs (AMD EPYC).", "r²SCAN+SOC single point with density of states (4 atoms, 1,372 k-points): 17 s on 16 vCPUs (AMD EPYC).", "r²SCAN+SOC single point with band energies (4 atoms, 1,372 k-points, bands at 11 k-points): 15 s on 16 vCPUs (AMD EPYC).", "Together these used 20 vCPU-minutes."]}}